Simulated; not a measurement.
{"formula": "Cs2NaCrCl6", "space_group": "P-3m1", "property": "refractive index and optical absorption", "method": {"name": "r²SCAN+U+rVV10 by independent particles, moved to HSE06's gap, without excitons, local fields, phonons or spin–orbit coupling", "program": "dft", "known_error": "We have no test on magnets, and in our tests on 54 other crystals with direct gaps over 1.2 eV, it missed the refractive index measured below the gap by 3% on average."}, "notes": ["In a magnet one shift for all transitions is crude, and those within an ion's own shell, which colour many such crystals, are missing.", "The onsets share the error of HSE06's gap. In our tests on 44 magnetic insulators of 3d metals, HSE06 missed the measured gap, mostly an edge of absorption, by 0.7 eV on average, and was usually too wide.", "The remaining notes are on the crystal's structure and ground state.", "In our tests on five chlorides and bromides, the gap in r²SCAN with a U was up to 1.5 eV too narrow.", "r²SCAN+U+rVV10 can choose the wrong magnetic order, or give one to a crystal that really has none."], "caution": "Some of these results are doubtful; see the notes after them.", "structure": {"cell": {"a": 7.132, "c": 6.377}, "sites": [["Cs", "2d", "1/3", "2/3", 0.257], ["Na", "1a", 0, 0, 0], ["Cr", "1b", 0, 0, 0.5], ["Cl", "6i", 0.158, 0.842, 0.7127]], "relaxed_in": "r²SCAN+U+rVV10 (U = 1 eV on Cr)", "starting_structure": "a calculated one from the Alexandria database"}, "values": {"refractive_index_at_long_wavelengths": 1.73, "electronic_permittivity": 3.0, "refractive_index_at_589_nm": 1.76, "refractive_index_at_589_nm_by_polarisation": {"across c": 1.77, "along c": 1.76}, "birefringence_at_long_wavelengths": 0.007, "birefringence_at_589_nm": 0.008, "abbe_number": 31, "onset_of_direct_absorption_at_1_per_μm_eV": 4.38, "onset_above_band_gap_eV": 0.19, "onset_of_direct_absorption_at_10_per_μm_eV": 4.62, "direct_absorption_at_589_nm_per_μm": 0, "efficiency_of_an_ideal_solar_cell_0.5_μm_thick_by_direct_absorption_percent": 0.0}, "ground_state": {"method": "r²SCAN+U+rVV10", "program": "dft", "energy_above_hull_meV_per_atom": 15, "magnetic_order": "antiferromagnetic"}, "notes_on_the_results": {"notes": ["Every transition is moved up by 1.16 eV, which makes the least direct gap 4.27 eV, as in HSE06. The band gap in HSE06 is 4.20 eV, and without phonons nothing is absorbed between the two.", "The transition across r²SCAN+U+rVV10's least direct gap is forbidden or nearly so: its Kane energy 2|p|²/m is under 0.01 eV. The first transition at that point whose mean Kane energy is 1 eV or more lies 1.85 eV higher.", "The polarisations' onsets lie close together: their spread, from where one reaches 1 per μm to where all do, is 0.07 eV.", "Up to 11 eV, the mean ε₂, smoothed by 0.1 eV, has peaks of 1.7 at 4.8 eV, 4.3 at 6.5 eV and 2.1 at 7.9 eV.", "The order of its spins splits polarisations that the given structure makes alike, so the spread of the onsets is unsure, and the birefringence may owe something to that order.", "The remaining notes are on the crystal's structure and ground state.", "The crystal lies 15 meV per atom above another structure of this formula, one from the Materials Project in space group Fm-3m."]}, "run_times": {"this_property": ["HSE06 single point with band energies (20 atoms, 16 k-points, bands at 6 k-points, spin-polarised): 3.3 min on 16 vCPUs (Intel Xeon).", "r²SCAN+U+rVV10 single point with independent-particle optics (20 atoms, 108 k-points, 193 bands, k·p interpolation between the k-points, spin-polarised): 51 s on 16 vCPUs (AMD EPYC).", "r²SCAN+U+rVV10 single point with independent-particle optics (20 atoms, 108 k-points, 1 k-point for the optics, 53 empty bands, spin-polarised): 67 s on 16 vCPUs (Intel Xeon).", "Together these used 85 vCPU-minutes."]}}